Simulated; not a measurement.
{"formula": "CoNiRh4Ga2", "space_group": "P4/mmm", "property": "orbital make-up of the electronic states", "method": {"name": "r²SCAN, with Löwdin's projections of the states", "program": "our DFT code", "known_error": "In our tests on 61 crystals, our DFT code and VASP agreed within 0.05 eV on a centre and 1 point on a share nine times in ten, but another choice of orbitals often changes a share by 10 to 60% of itself, and typically moves a centre by 0.1 eV, or by 0.3 for an early metal's d and 0.7 for a metal's p."}, "notes": ["Our DFT code projects the states on free atoms' orbitals, made orthogonal by Löwdin's method, and our own script averages over energy, so counts and shares are approximate.", "A shell's centre is the mean energy of the middle 80% of its filled states, over all its element's atoms, and its marks are the means around their 10% and 90% points. Its count includes its share of the bonds, so a formally empty shell has one too.", "Energies are from the Fermi level, and states are counted down to −12 eV, or −17 for Ga 4s and Ga 4p. A shell may have gaps between its marks, so its centre is a mean and needn't be a level. Weight in a distant band can pull a mark far out, and the centre too.", "Densities of states are of both spins, and are converged to about 5%, except beside narrow peaks and in dips. Those at the Fermi level are averaged over about 0.1 eV, so beside a steep edge they take in its tail.", "The rest of the states lies in shells that aren't named, such as most elements' outer s, or in no orbital, as between the atoms. Most metals' empty p shells aren't projected on, so their neighbours' counts and shares take in part of that weight.", "The remaining notes are on the crystal's structure and ground state.", "r²SCAN puts the magnetic metals Cr, Fe and Co too low in energy beside many of their compounds, so one that has been made can seem unstable, most of all where that element is among its competing phases.", "r²SCAN can give a metal moments that are too large, or that the real one lacks, and can choose the wrong order."], "values": {"filled_shells": {"Co 3d": {"electrons_per_atom": 7.6, "centre_eV": -2.16, "lower_mark_eV": -4.4, "upper_mark_eV": -0.2}, "Ni 3d": {"electrons_per_atom": 8.6, "centre_eV": -2.58, "lower_mark_eV": -4.5, "upper_mark_eV": -1.0}, "Rh 4d": {"electrons_per_atom": 8.4, "centre_eV": -2.75, "lower_mark_eV": -5.0, "upper_mark_eV": -0.9}, "Ga 4s": {"electrons_per_atom": 1.2, "centre_eV": -7.33, "lower_mark_eV": -8.9, "upper_mark_eV": -2.1}, "Ga 4p": {"electrons_per_atom": 2.3, "centre_eV": -4.02, "lower_mark_eV": -6.2, "upper_mark_eV": -1.2}}, "states_at_the_fermi_level_per_eV_per_atom": 0.38, "mean_states_per_eV_per_atom_in_ranges_from_the_fermi_level": {"−1.5 to 0 eV": 1.16, "−0.3 to 0 eV": 0.69, "0 to 0.3 eV": 0.58, "0 to 1.5 eV": 0.54}, "shares_at_the_fermi_level_percent": {"Co 3d": 37, "Rh 4d": 33, "Ni 3d": 18, "Ga 4p": 6, "Ga 4s": 1, "the rest": 4}, "states_at_the_fermi_level_per_eV_per_atom_of_its_element": {"Co 3d": 1.13, "Ni 3d": 0.55, "Rh 4d": 0.25, "Ga 4s": 0.022, "Ga 4p": 0.094}}, "structure": {"cell": {"a": 4.199, "c": 5.928}, "sites": [["Co", "1a", 0, 0, 0], ["Ni", "1d", 0.5, 0.5, 0.5], ["Rh", "4i", 0, 0.5, 0.2528], ["Ga", "1b", 0, 0, 0.5], ["Ga", "1c", 0.5, 0.5, 0]], "relaxed_in": "r²SCAN", "starting_structure": "a calculated one from the Open Quantum Materials Database"}, "ground_state": {"method": "r²SCAN", "program": "our DFT code", "energy_above_hull_meV_per_atom": 12, "magnetic_order": "ferromagnetic"}, "notes_on_the_results": {"notes": ["Within 1.5 eV of the Fermi level the density of states, per eV and atom and averaged over about 0.1 eV, is highest (1.77) at −1.35 eV. Within 1.5 eV of the Fermi level it is lowest (0.29) at +0.65 eV."]}, "run_times": {"this_property": ["Our DFT code, r²SCAN single point with density of states (8 atoms, 486 k-points, 2,816-point k-mesh for the density of states, spin-polarised): 31 s on 16 vCPUs (AMD EPYC)."]}}